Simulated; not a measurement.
{"formula": "Y2SiAt2", "space_group": "R-3m", "property": "effective masses", "method": {"name": "r²SCAN+rVV10 without spin–orbit coupling or phonons, as the bare bands' conductivity masses, averaged over each edge's carriers at 300 K", "program": "The DFT code and BoltzTraP2 26.3.1", "known_error": "In our tests on two lead chalcogenides, of whose gaps spin–orbit coupling takes much, masses without it were about four times the measured ones or more."}, "notes": ["A carrier's mass is the harmonic mean over directions.", "The distance to the next band is the least at one k-point, among the states within 0.1 eV of the edge.", "Spin–orbit coupling splits a degenerate valence top, and can make the holes' density-of-states mass lighter.", "Coordinates of k are in the reciprocal axes of the conventional cell.", "The remaining notes are on the crystal's structure and ground state.", "Nearly all the compounds of At from which the hull is built are copies of like elements' compounds, so a missing competing phase is likelier than usual.", "Spin–orbit coupling, left out unless a result names it, is strong in At. In our r²SCAN tests it raised four astatides' formation energies by 0.2 eV per At atom, lowered KAtF₄'s by as much, and narrowed the astatides' gaps by up to 0.9 eV.", "With spin–orbit coupling a gap in r²SCAN+rVV10 is usually too narrow, so it needn't be nearer the real one than the gap without."], "caution": "Some of these results are doubtful; see the notes after them.", "structure": {"cell": {"a": 4.244, "c": 32.411}, "sites": [["Y", "6c", 0, 0, 0.3807], ["Si", "3a", 0, 0, 0], ["At", "6c", 0, 0, 0.2207]], "relaxed_in": "r²SCAN+rVV10", "starting_structure": "a guess, made by putting other elements into another crystal's structure, with its cell estimated from like compounds, by learned potentials and a fit to DFT's volumes"}, "values": {"electron_mass_mₑ": 0.36, "electron_masses_by_direction_mₑ": {"in the ab plane": 0.25, "along c": 5.9}, "electron_density_of_states_mass_mₑ": 1.7, "effective_density_of_conduction_states_at_300_K_per_cm3": 5.4e+19, "conduction_bottom_at": "zone-boundary point k = (0.5, 0, 0.5)", "distance_to_the_next_conduction_band_eV": 2.49, "hole_mass_mₑ": 0.73, "hole_masses_by_direction_mₑ": {"in the ab plane": 0.51, "along c": 4.9}, "hole_density_of_states_mass_mₑ": 1.5, "effective_density_of_valence_states_at_300_K_per_cm3": 4.6e+19, "valence_top_at": "Γ", "distance_to_the_next_valence_band_eV": 0.0}, "ground_state": {"method": "r²SCAN+rVV10", "program": "dft", "energy_above_hull_meV_per_atom": 0, "magnetic_order": "none"}, "notes_on_the_results": {"notes": ["Spin–orbit coupling, which is left out, takes much of HSE06's gap, so the real masses may be far from these, and even several times lighter.", "Two bands meet at the valence top, to within 5 meV.", "Spin–orbit coupling may invert these bands, which would make these masses false.", "The remaining notes are on the crystal's structure and ground state.", "In r²SCAN+rVV10, a gap as narrow as this crystal's is often half the real one, or less.", "Spin–orbit coupling takes the ground state's density of states at the Fermi level from 0.00 to 0.06 per eV per atom."]}, "run_times": {"this_property": ["r²SCAN+rVV10 single point with band energies (5 atoms, 169 k-points, bands at 48 k-points): 8 s on 4 vCPUs (AMD EPYC).", "r²SCAN+rVV10 single point with band energies, 5 runs (5 atoms, 169 k-points): from 7 s (bands at 253 k-points) to 11 s (bands at 320 k-points) on 16 vCPUs (AMD EPYC), summing to 43 s.", "BoltzTraP2, band interpolation and Boltzmann transport (5 atoms, 3 bands, 719 irreducible k-points): 60 s on 4 vCPUs (AMD EPYC).", "Together these used 16 vCPU-minutes."]}}